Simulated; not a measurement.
{"formula": "CaAu11Si", "space_group": "C2/m", "property": "plasma frequency and Fermi velocity", "method": {"name": "r²SCAN", "program": "The DFT code and BoltzTraP2 26.3.1", "known_error": "In our tests on 28 metals, its plasma frequencies missed the measured ones by 13% in the median and were mostly too high, most of all in the magnets Fe and FeSn, at 1.7 and 2.6 times the measured."}, "notes": ["BoltzTraP2 interpolated the bands from 5058 irreducible k-points. The sums over the Fermi surface are at 300 K, without spin–orbit coupling. The plasma frequency is Drude's, unscreened. All electrons are taken to have one mean free path λ, which isn't calculated. Correlations that make electrons heavier are left out."], "structure": {"cell": {"a": 5.481, "b": 13.649, "c": 6.799, "beta": 106.7}, "sites": [["Ca", "2a", 0, 0, 0], ["Au", "2c", 0, 0, 0.5], ["Au", "4e", 0.25, 0.25, 0], ["Au", "8j", 0.0638, 0.3959, 0.2232], ["Au", "8j", 0.1346, 0.176, 0.3506], ["Si", "2d", 0, 0.5, 0.5]], "relaxed_in": "r²SCAN", "starting_structure": "a calculated one from the Alexandria database"}, "values": {"plasma_frequency_eV": 4.9, "rms_fermi_velocity_1e5_m_per_s": 7.65, "resistivity_times_mean_free_path_1e-16_ohm_m2": 16.5, "lowest_plasma_frequency_eV": 4.68, "highest_plasma_frequency_eV": 5.08, "resistivity_times_mean_free_path_along_best_axis_1e-16_ohm_m2": 15.8, "resistivity_times_mean_free_path_along_worst_axis_1e-16_ohm_m2": 18.0}, "ground_state": {"method": "r²SCAN", "program": "dft", "energy_above_hull_meV_per_atom": 40, "magnetic_order": "none"}, "notes_on_the_results": {"notes": ["The plasma frequency is 5.08 eV at 9° from [10−1], 4.94 along b and 4.68 at 22° from [101], with a root mean square of 4.90. On their own k-mesh, these sums have 0.29 states per eV and atom at the Fermi level.", "The resistivity times λ is 15.8 × 10⁻¹⁶ Ω m² at 9° from [10−1], 15.9 along b and 18.0 at 4° from [101], with a harmonic mean of 16.5."]}, "run_times": {"this_property": ["r²SCAN single point with band energies, 17 runs (13 atoms, 240 k-points): from 15 s (bands at 104 k-points) to 79 s (bands at 723 k-points) on 16 vCPUs, summing to 15 min.", "BoltzTraP2, band interpolation and Boltzmann transport, 4 runs (13 atoms, 5 bands): from 6 s (104 irreducible k-points) to 15 s (1,759 irreducible k-points) on 4 vCPUs (Intel Xeon), summing to 34 s.", "BoltzTraP2, band interpolation and Boltzmann transport (13 atoms, 5 bands, 5,058 irreducible k-points): 76 s on 32 vCPUs (Intel Xeon).", "Together these used 4.6 vCPU-hours."]}}